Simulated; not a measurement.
{"formula": "Cs2PdI6", "space_group": "Fm-3m", "property": "Seebeck coefficient against doping and temperature", "of": {"carriers": "electrons"}, "method": {"name": "Boltzmann equation at a constant relaxation time, on r²SCAN's bands with spin–orbit coupling and without rVV10", "program": "The DFT code and BoltzTraP2 26.3.1", "known_error": "In our tests on six undoped semimetals at 300 K, it had the wrong sign in four, and missed the measured coefficients by 9 to 177 μV/K. In later tests with the DFT code on ScAs and WSi₂, whose bands overlap by over 1 eV, it had the right signs, and missed their small coefficients by up to 7 μV/K. In our tests on 18 doped crystals with gaps under 1 eV in r²SCAN, it missed 76 measured coefficients by 24 μV/K in the median, and nine in ten by under 100."}, "notes": ["BoltzTraP2 interpolated the bands from 61 k-points that symmetry leaves distinct, and misses further points near the edges by about 2 meV.", "The undoped values hang on the gap, and the coefficient above all on the assumption that electrons and holes have the same relaxation time.", "Each mass is that of one parabolic band with as many electrons and the same conductivity or Seebeck coefficient. Those are of the electrons alone, and count the undoped crystal's own among them.", "While one sign of carrier conducts, the coefficient depends on how the relaxation time changes with energy, and not on its length. The second set of values has scattering in proportion to the density of states, which in doped crystals missed measurements by more, nearly always falling short, and sometimes had the wrong sign.", "Doping only moves the Fermi level in the static crystal's bands, which is crude at 10²¹ per cm³. Phonon drag and polarons are left out, and whether the crystal can be so doped or so heated isn't calculated."], "caution": "Some of these results are doubtful; see the notes after them.", "structure": {"cell": {"a": 11.288}, "sites": [["Cs", "8c", 0.25, 0.25, 0.25], ["Pd", "4a", 0, 0, 0], ["I", "24e", 0.2398, 0, 0]], "relaxed_in": "r²SCAN+rVV10", "starting_structure": "a measured one from the Crystallography Open Database"}, "values": {"net_doping_per_cm3": [1e+18, 1e+19, 1e+20, 1e+21], "seebeck_coefficient_microvolt_per_K": {"300 K": [-91, -123, -107, -23], "600 K": [-70, -77, -117, -44], "900 K": [-57, -59, -83, -60]}, "seebeck_coefficient_with_scattering_by_density_of_states_microvolt_per_K": {"300 K": [-150, -148, -73, 9], "600 K": [-124, -123, -101, -1], "900 K": [-103, -102, -93, -14]}, "conductivity_over_relaxation_time_1e18_per_ohm_m_s": {"300 K": [1.4, 1.6, 6.3, 41], "600 K": [5.6, 5.7, 8.1, 38], "900 K": [11, 11, 13, 35]}, "undoped_seebeck_coefficient_microvolt_per_K": {"300 K": -87, "600 K": -69, "900 K": -56}, "undoped_seebeck_coefficient_with_scattering_by_density_of_states_microvolt_per_K": {"300 K": -150, "600 K": -125, "900 K": -103}, "undoped_conductivity_over_relaxation_time_1e18_per_ohm_m_s": {"300 K": 1.4, "600 K": 5.6, "900 K": 11}, "undoped_carriers_of_each_sign_per_cm3": {"300 K": 1.6e+19, "600 K": 7.2e+19, "900 K": 1.7e+20}, "fermi_level_above_the_conduction_band_bottom_eV": {"300 K": [0.0, 0.01, 0.08, 0.34], "600 K": [0.03, 0.03, 0.07, 0.33], "900 K": [0.06, 0.06, 0.08, 0.31]}, "conductivity_mass_in_electron_masses": {"300 K": [0.44, 0.44, 0.45, 0.69], "600 K": [0.48, 0.48, 0.49, 0.74], "900 K": [0.56, 0.56, 0.58, 0.81]}, "seebeck_mass_in_electron_masses": {"300 K": [0.88, 0.88, 0.87, 0.78], "600 K": [0.87, 0.87, 0.86, 0.75], "900 K": [0.85, 0.85, 0.84, 0.7]}, "highest_power_factor_over_relaxation_time_1e10_W_per_m_K2_s": {"300 K": 7.3, "600 K": 16, "900 K": 19}, "doping_at_that_power_factor_per_cm3": {"300 K": 9e+19, "600 K": 3e+20, "900 K": 5e+20}, "seebeck_coefficient_at_that_power_factor_microvolt_per_K": {"300 K": -113, "600 K": -103, "900 K": -93}, "gap_of_these_bands_eV": 0.04}, "ground_state": {"method": "r²SCAN+rVV10", "program": "dft", "energy_above_hull_meV_per_atom": 0, "magnetic_order": "none"}, "notes_on_the_results": {"notes": ["The undoped crystal's own electrons and holes change the coefficient by 10 μV/K or more up to 10¹⁹ per cm³ at 300 K, up to 10²⁰ at 600 K and up to 10²⁰ at 900 K, and the second set's often at heavier doping and lower temperature too. Those values hang on the gap, and on giving electrons and holes the same relaxation time. r²SCAN usually makes a gap too narrow. HSE06 gives these bands a gap of 0.40 eV.", "The bands have a gap of 0.04 eV, against a gap or overlap of under 0.05 eV without spin–orbit coupling. A narrow gap or an overlap can change much with the method, and these results with it.", "Within 0.3 eV of their bottom, the conduction bands have minima at X (3 valleys). Valleys with a barrier of under 15 meV between them count as one.", "If the real crystal has a gap, even HSE06 may leave it too narrow or closed, since the structure was relaxed without one, which can move the bonds that set it.", "The highest power factor is sought among the dopings of 10¹⁷ to 10²¹ per cm³ that give the coefficient the carriers' own sign, and leave the Fermi level within 0.5 eV of the gap. At 900 K its coefficient is under 100 μV/K in size, so the carriers' own conduction of heat would leave a poor thermoelectric.", "The remaining notes are on the crystal's structure and ground state.", "Learned potentials relaxed some other structures of this formula and put them higher, and DFT didn't calculate them, so one may still be lower.", "The ground state's bands, in r²SCAN+rVV10, touch or overlap only slightly, and that functional can close a real gap.", "Spin–orbit coupling takes the ground state's density of states at the Fermi level from 0.10 to 0.07 per eV per atom."]}, "run_times": {"this_property": ["r²SCAN single point, 2 runs (9 atoms): 6 s (3×3×3 k-mesh) and 7 s (5×5×5 k-mesh) on 4 vCPUs (Intel Xeon).", "r²SCAN single point with band energies, 3 runs (9 atoms, 4×4×4 k-mesh): from 16 s (bands at 11 k-points) to 20 s (bands at 33 k-points) on 4 vCPUs (Intel Xeon), summing to 53 s.", "r²SCAN single point with band energies (9 atoms, 4×4×4 k-mesh, bands at 97 k-points): 11 s on 16 vCPUs (AMD EPYC).", "r²SCAN+SOC single point with band energies, 3 runs (9 atoms, 4×4×4 k-mesh): from 10 s (bands at 10 k-points) to 29 s (bands at 61 k-points) on 16 vCPUs (AMD EPYC), summing to 53 s.", "BoltzTraP2, band interpolation and Boltzmann transport (9 atoms, 8 bands, 61 irreducible k-points): 4 s on 4 vCPUs (AMD EPYC).", "BoltzTraP2, band interpolation and search for valleys (9 atoms, 8 bands, 61 irreducible k-points): 3 s on 4 vCPUs (AMD EPYC).", "Together these used 22 vCPU-minutes."]}}